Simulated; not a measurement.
{"formula": "Ag8SnSe6", "space_group": "Pmn2_1", "property": "refractive index and optical absorption", "method": {"name": "r²SCAN by independent particles, moved to HSE06's gap, without excitons, local fields, phonons or spin–orbit coupling", "program": "dft", "known_error": "In our tests on 54 crystals with direct gaps over 1.2 eV, it missed the refractive index measured below the gap by 3% on average, while Abbe numbers were about a quarter too high, and absorption near the edge was often only half the measured."}, "notes": ["The onsets share the error of HSE06's gap. In our tests on 80 compounds of Cu or Ag, HSE06 missed the measured gap by 0.35 eV on average, and was usually too narrow.", "The remaining notes are on the crystal's structure and ground state.", "r²SCAN puts Cu's and Ag's filled d levels too high, so such a compound's gap is typically 0.6 to 1.1 eV too narrow, and can close."], "caution": "Some of these results are doubtful; see the notes after them.", "values": {"refractive_index_at_long_wavelengths": 3.01, "electronic_permittivity": 9.07, "refractive_index_at_589_nm": 3.24, "refractive_index_at_589_nm_by_polarisation": {"along a": 3.31, "along b": 3.19, "along c": 3.21}, "birefringence_at_long_wavelengths": 0.025, "birefringence_at_589_nm": 0.124, "abbe_number": null, "onset_of_direct_absorption_at_1_per_μm_eV": 0.96, "onset_above_band_gap_eV": 0.12, "onset_of_direct_absorption_at_10_per_μm_eV": 2.45, "direct_absorption_at_589_nm_per_μm": 6.9, "efficiency_of_an_ideal_solar_cell_0.5_μm_thick_by_direct_absorption_percent": 25.0}, "structure": {"cell": {"a": 8.057, "b": 7.843, "c": 11.028}, "sites": [["Ag", "2a", 0, 0.1224, 0], ["Ag", "2a", 0, 0.2096, 0.4288], ["Ag", "4b", 0.2181, 0.6663, 0.0978], ["Ag", "4b", 0.212, 0.612, 0.8244], ["Ag", "4b", 0.1921, 0.0338, 0.2226], ["Sn", "2a", 0, 0.7486, 0.475], ["Se", "2a", 0, 0.3128, 0.2031], ["Se", "2a", 0, 0.5007, 0.6225], ["Se", "2a", 0, 0.7915, 0.9561], ["Se", "2a", 0, 1.0051, 0.613], ["Se", "4b", 0.2405, 0.2538, 0.8479]], "relaxed_in": "r²SCAN", "starting_structure": "a measured one from the Crystallography Open Database"}, "ground_state": {"method": "r²SCAN", "program": "dft", "energy_above_hull_meV_per_atom": 0, "magnetic_order": "none"}, "notes_on_the_results": {"notes": ["Every transition is moved up by 0.46 eV, which makes the least direct gap 0.84 eV, as in HSE06. That is also its band gap.", "The transition across r²SCAN's least direct gap, at Γ, is allowed: its Kane energy 2|p|²/m is 1.30 eV, as a mean over polarisations (0.00 along a, 3.9 along b and 0.00 along c).", "Some polarisation reaches 1 per μm at 0.85 eV, and at 1.21 eV all of them do, a spread of 0.36 eV. By axis, it is first reached at 1.21 eV along a, 0.85 eV along b and 0.99 eV along c.", "Up to 8 eV, the mean ε₂, smoothed, has a peak of 10 at 3.9 eV.", "Light of 589 nm lies above the direct gap, so the index there is the real part of a complex one, which we haven't tested and which can change fast with the wavelength. The mean index rises by 0.2827 from 656 to 486 nm, for an Abbe number of 7.9, which doesn't count, since the crystal absorbs at or near those wavelengths.", "Sunlight (AM1.5G) offers 52.6 mA/cm² above the band gap of 0.84 eV, of which a film 500 nm thick on a mirror, with no reflection at its front, absorbs 49.4. With only the radiative loss of a perfect absorber with that gap, a film's efficiency would be 25.0%. That is as uncertain as the absorption near the edge.", "The shift exceeds the gap that it corrects, so the strength of the absorption near the edge is uncertain.", "The remaining notes are on the crystal's structure and ground state.", "The crystal's relaxation moved far from the starting structure."]}, "run_times": {"this_property": ["HSE06 single point with band energies (30 atoms, 24 k-points, bands at 5 k-points): 2.0 min on 32 vCPUs (AMD EPYC).", "HSE06 single point (30 atoms, 24 k-points): 3.8 min on 32 vCPUs (AMD EPYC).", "r²SCAN single point with independent-particle optics, 2 runs (30 atoms, 72 k-points): 70 s (1 k-point for the optics, 37 empty bands) and 46 min (129 empty bands) on 16 vCPUs.", "Together these used 16 vCPU-hours."]}}